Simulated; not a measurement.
{"formula": "CoInTaSe3", "space_group": "P2_1/m", "property": "magnetic ground state among collinear orders", "method": {"name": "r²SCAN", "program": "dft", "known_error": "On metals of V to Ni other than oxides and halides in our tests, it told rightly whether a magnet has a net moment or is an antiferromagnet in 82 of 96, made strong magnets' net moments 14% too large on average, and gave moments to 13 of 22 that have no magnetic order. Its competing phases and elements may have used any of our builds. Put on one zero, their energies agreed within 0.13 meV per atom in nine of ten, but about one magnetic run in fifty ended in another state."}, "notes": ["The moments are spins alone, and a site's is that within a sphere whose radius is about 0.4 of its atom's shortest bond.", "A label such as Se1 counts that element's sites, in the structure's order.", "The values with spin–orbit coupling rest on a further run, with no atom moved and the spins started along c. All the others leave it out.", "Moments that are too large can reverse the polarisation's sign, as they do in iron.", "In our tests r²SCAN made most magnetic metals' net moments too large, a few by over half. A weak moment can be several times too large, and even a large one may not be real.", "Without a U, r²SCAN can turn an insulating sulfide or selenide with moments into a metal, as r²SCAN did GaV₄S₈ in our tests, though most such metals had no gap in HSE06 either.", "r²SCAN puts the magnetic metals Cr, Fe and Co too low in energy beside many of their compounds, so this crystal's energy above the hull may be too high."], "caution": "Some of these results are doubtful; see the notes after them.", "structure": {"cell": {"a": 8.251, "b": 3.582, "c": 9.915, "beta": 111.68}, "sites": [["Co", "2e", 0.0268, 0.25, 0.1094], ["In", "2e", 0.4679, 0.25, 0.7904], ["Ta", "2e", 0.9652, 0.25, 0.6833], ["Se", "2e", 0.1808, 0.25, 0.9413], ["Se", "2e", 0.2653, 0.25, 0.3346], ["Se", "2e", 0.833, 0.25, 0.3856]], "relaxed_in": "r²SCAN", "starting_structure": "a calculated one from the Alexandria database"}, "values": {"magnetic_order": "ferromagnetic", "kind_of_order_is_decided_in_this_method": false, "net_moment_μB_per_formula_unit": 1.16, "magnetisation_T": 0.099, "site_moments_μB": {"Co": 1.5, "Ta": -0.24, "Se1": 0.06}, "spin_polarisation_at_fermi_level_percent": -32, "with_spin_orbit": {"sizes_of_spin_moments_μB": {"Co": 1.49, "Ta": 0.22}, "net_spin_moment_μB_per_formula_unit": 1.19}, "without_it_on_the_same_k_points": {"sizes_of_spin_moments_μB": {"Co": 1.5, "Ta": 0.22}, "net_spin_moment_μB_per_formula_unit": 1.19}, "list_of_orders": [{"order": "parallel spins", "energy_meV_per_magnetic_atom": 0}, {"order": "spins opposed in none of the Co–Co pairs at 2.71 Å, none at 8.13 Å and all at 8.26 Å", "energy_meV_per_magnetic_atom": 1.6}, {"order": "spins opposed in none of the Co–Co pairs at 2.71 Å, all at 8.13 Å and none at 8.26 Å", "energy_meV_per_magnetic_atom": 1.7}, {"order": "spins opposed in none of the Co–Co pairs at 2.71 Å, all at 8.13 Å and all at 8.26 Å", "energy_meV_per_magnetic_atom": 3.3}, {"order": "spins opposed in all of the Co–Co pairs at 2.71 Å, all at 8.13 Å and all at 8.26 Å", "energy_meV_per_magnetic_atom": 87}]}, "ground_state": {"method": "r²SCAN", "program": "dft", "energy_above_hull_meV_per_atom": 113}, "notes_on_the_results": {"notes": ["By their coarse meshes of k-points, the list's energies can be several meV off.", "The polarisation is averaged over about 0.1 eV, and is negative since it favours the minority spin.", "The magnetic order is undecided, since the lowest states are too close to rank with confidence. One of them has opposed spins and no net moment, and the values are for another.", "No state is clearly lower than this one, of those found from 17 collinear starts. The list's distances and energies, per Co, are from rougher runs with fewer k-points, on the structure relaxed from parallel spins. With the two compared states relaxed and with the full k-points, the best other state (spins opposed in 1/4 of the pairs at 2.71 Å, 3/4 at 8.13 Å and all at 8.26 Å) lies 1.1 meV per Co lower. That is so slight that parallel spins are shown by convention. The list leaves out further states, from +12.9 up."]}}